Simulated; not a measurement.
{"formula": "BaPtNpO6", "space_group": "P312", "property": "Mössbauer parameters", "of": {"nucleus": "237Np"}, "method": {"name": "r²SCAN", "program": "dft", "known_error": "In our tests its isomer shifts missed 6 measured ones by 6 mm/s on average, of a range of 92."}, "notes": ["The parameters are for atoms at rest. They are calculated with harder PAW data than usual. Velocities are for the γ ray of 59.54 keV. The coupling is eQVzz, for the ground level's tabulated quadrupole moment Q of +3886 mb (Stone, IAEA, INDC(NDS)-0833, 2021).", "The isomer shift is against NpAl₂, from the density at the nucleus by a straight line that is fitted to the measured shifts of 6 sites. So few sites, of which only one is in a metal, make the known error itself unsure. The one of Np(VI) was missed by 16 mm/s when it was left out of the fit. We haven't compared this nucleus's calculated couplings with measured ones.", "Spin–orbit coupling is left out, which can move the gradients at and beside Pt and Np. In our tests it moved some heavy elements' by next to nothing, and Bi's in Bi₂Se₃ by over half.", "The gradients are those of the magnetic state, whose order, uneven filling of the orbitals or slight distortion can give a site a gradient or an asymmetry that the structure's symmetry forbids.", "The line was fitted to shifts from −57 to +35 mm/s, so one outside that range may be further off.", "The remaining notes are on the crystal's structure and ground state.", "A partly filled 5f shell has several states in r²SCAN, and a calculation can end in one that is up to 0.1 eV per atom above the lowest, with another gap and another ranking of the magnetic orders.", "The ground state's moments on neptunium are the spins alone, without the orbital moments that spin–orbit coupling brings. The real moments on neptunium, and their order, may be quite different, or they may vanish.", "r²SCAN puts the filled 5f levels of neptunium too high and the empty ones too low, so the real gap may be much wider than r²SCAN's, as it was by 1.5 to 2 eV in our tests of three dioxides.", "With spin–orbit coupling a gap in r²SCAN is usually too narrow, so it needn't be nearer the real one than the gap without.", "r²SCAN can choose the wrong magnetic order, or give one to a crystal that really has none."], "caution": "The crystal's structure or ground state is in some doubt; see the notes after the results.", "values": {"sites": {"Np": {"isomer_shift_mm_per_s": -59, "quadrupole_coupling_mm_per_s": null}}}, "structure": {"cell": {"a": 5.332, "c": 5.977}, "sites": [["Ba", "1a", 0, 0, 0], ["Pt", "1d", "1/3", "2/3", 0.5], ["Np", "1f", "2/3", "1/3", 0.5], ["O", "6l", 0.0081, 0.3668, 0.691]], "relaxed_in": "r²SCAN", "starting_structure": "a calculated one from the Alexandria database"}, "ground_state": {"method": "r²SCAN", "program": "dft", "energy_above_hull_meV_per_atom": 72, "magnetic_order": "ferromagnetic", "kind_of_order_is_decided_in_this_method": false}, "notes_on_the_results": {"notes": ["At Np the calculation gives a quadrupole coupling eQVzz of +46.87 mm/s, from Vzz = +24.0 along c and η = 0, with Vzz in 10²¹ V/m².", "No quadrupole coupling is given as a value, since the f shell may be partly filled, and this calculation can't be relied on for which of its orbitals are filled.", "No hyperfine field is given, since at Np it usually comes mostly from the 5f electrons' orbital moment, which needs spin–orbit coupling.", "The remaining notes are on the crystal's structure and ground state.", "The magnetic order is undecided, since the lowest states are too close to rank with confidence."]}, "run_times": {"this_property": ["r²SCAN single point with electric field gradients (9 atoms, 392 k-points, spin-polarised, 800 eV cutoff): 3.2 min on 4 vCPUs (Intel Xeon)."]}}